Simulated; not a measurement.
{"formula": "PbTe", "space_group": "Fm-3m", "property": "point defect", "of": {"defect": "Tl on Pb's site"}, "method": {"name": "DD-RSH-CAM supercell at one k-point, with the atoms held where r²SCAN+rVV10 left them after a search in PBEsol, and corrected for its size", "program": "VASP 6.6.1, with our DFT code for the band gap and the permittivities, our DFT code for the step to the valence-band top, and pydefect 0.10.1 for the correction", "known_error": "Four deep acceptors' levels were 0.4 to 1.2 eV deeper than measured. Any check of this hybrid's levels against measurement, here or in the notes, used r²SCAN's step from the supercell's highest filled level to the valence-band top. None was repeated with the hybrid's own step, which is used here. That step is calculated in our DFT code, and is taken to be the same in VASP."}, "notes": ["Spin–orbit coupling is left out, and could move a level in the 6p shell of Tl by half an eV or more, though hardly one in its 6s shell.", "Only the nearest neighbours are listed, so longer bonds may be left out.", "A shallow level's depth isn't the hybrid's own, since the model takes its mass and permittivity from the study in r²SCAN.", "The remaining notes are on the crystal's structure and ground state.", "The ground state's two gaps alone don't show whether spin–orbit coupling has inverted the bands.", "Without spin–orbit coupling, the gap in r²SCAN+rVV10 of a compound of Pb, Bi or Po can be far wider than the real one, as it is in PbTe and Bi₂Te₃.", "With spin–orbit coupling a gap in r²SCAN+rVV10 is usually too narrow, unless the bands are inverted, so it needn't be nearer the real one than the gap without."], "structure": {"cell": {"a": 6.49}, "sites": [["Pb", "4a", 0, 0, 0], ["Te", "4b", 0.5, 0.5, 0.5]], "relaxed_in": "r²SCAN+rVV10", "starting_structure": "a calculated one from the Materials Project"}, "values": {"host_band_gap_eV": 0.93, "stable_charges": [0, -1], "further_charges_may_be_stable": true, "transition_levels": [{"charges": "0/-1", "above_valence_band_eV": 0.0, "below_conduction_band_eV": 0.93, "kind": "shallow acceptor"}]}, "ground_state": {"method": "r²SCAN+rVV10", "program": "our DFT code", "energy_above_hull_meV_per_atom": 0, "magnetic_order": "none"}, "notes_on_the_results": {"notes": ["Charges from +1 to −1 were calculated, in a supercell of 54 atoms whose images lie 13.8 Å apart. There, at one mean-value k-point, away from Γ, VASP relaxed six defect structures with PBEsol, and then, with r²SCAN+rVV10, the best at each charge that the defect held. A relaxation stops, often at its first step in the second functional, once it is predicted to gain under 4 meV more in the first or 8 meV in the second, and that gain is counted. One that runs out of steps may have up to 50 meV left. The size correction (after Kumagai and Oba) uses a static permittivity of over 200.", "VASP then ran DD-RSH-CAM on four of the defect's structures and on the perfect cell, with the atoms held. Those are the states that were stable in r²SCAN or might become so, and the hybrid hasn't tested any other charge. The valence-band top is the perfect cell's highest level, moved by DD-RSH-CAM's own step from its k-point to the true top, and the gap of 0.9 eV is DD-RSH-CAM's by our DFT code. These values leave out spin–orbit coupling, which narrows the ground state's gap by 0.93 eV. The step from the perfect cell's highest filled level to the valence-band top is 0.34 eV, by two DD-RSH-CAM runs in our DFT code on r²SCAN+rVV10's structures: the perfect supercell at its one k-point, and the crystal's own cell on a k-mesh. Having only one k-point shifts that level, usually downwards through the exact exchange, and counting the step from it cancels that error. DD-RSH-CAM's share of exact exchange falls from 100% at short range to 4% at long range, which is the inverse of the crystal's electronic permittivity, and is half way between at 0.4 Å.", "As the Fermi level rises through the gap, the defect's charge goes from 0 to −1. (0/−1) is shallow: no deeper state of its hole was found, and a hydrogen-like model with a calculated band mass of 0.15 free-electron masses binds it by under 0.01 eV. No positive state was found to be stable in the gap (but no starting structure put a second hole into the first one's distortion).", "Counting from the valence-band top, the study from r²SCAN+rVV10's energies, in HSE06's gap of 1.1 eV, has (0/−1) at 0.04 eV. That puts (0/−1) 1.11 eV below HSE06's conduction-band bottom. That study's energy at a charge of 0 isn't plain r²SCAN's, whose self-interaction tends to spread a carrier. The trapped hole's energy is taken from its orbital, as calculated in the same structure without that carrier.", "At a charge of −1, it has 6 Te at 3.33 Å, where Pb had 6 Te at 3.25 Å.", "The remaining notes are on the crystal's structure and ground state.", "The crystal's relaxation began in space group Pnma with 8 atoms in the primitive cell, and ended within 0.03 Å of the higher symmetry of space group Fm-3m."]}, "run_times": {"this_property": ["Our DFT code, r²SCAN DFPT permittivity and Born charges with their ground state (2 atoms, 7×7×7 k-mesh, 11×11×11 k-mesh for the density and further k-points of its own for the field's response): 52 s on 4 vCPUs (AMD EPYC).", "Our DFT code, RPA@r²SCAN dielectric matrix at one q-point with its ground state (2 atoms, 2×2×2 k-mesh, 613 empty bands, 150 eV screening cutoff): 4 s on 4 vCPUs (AMD EPYC).", "Our DFT code, DD-RSH-CAM single point (2 atoms, 6×6×6 k-mesh): 11 s on 16 vCPUs (AMD EPYC).", "Our DFT code, DD-RSH-CAM's screened stand-in single point with band energies (2 atoms, 6×6×6 k-mesh, bands at 1 k-point): 17 s on 16 vCPUs (AMD EPYC).", "Our DFT code, r²SCAN single point, 2 runs (2 atoms): 5 s (5×5×5 k-mesh) and 5 s (8×8×8 k-mesh) on 4 vCPUs (AMD EPYC).", "Our DFT code, r²SCAN single point with band energies, 3 runs (2 atoms): from 5 s (7×7×7 k-mesh, bands at 4 k-points) to 6 s (5×5×5 k-mesh, bands at 13 k-points) on 4 vCPUs (AMD EPYC), summing to 17 s.", "Our DFT code, HSE06 single point with band energies (2 atoms, 6×6×6 k-mesh, bands at 1 k-point): 8 s on 16 vCPUs (AMD EPYC).", "Our DFT code, r²SCAN DFPT Γ-point phonons, permittivity and Born charges with their ground state (2 atoms, 7×7×7 k-mesh, 11×11×11 k-mesh for the density and further k-points of its own for the field's response): 56 s on 4 vCPUs (AMD EPYC).", "Our DFT code, r²SCAN DFPT Γ-point phonons with their ground state (2 atoms, 11×11×11 k-mesh): 16 s on 4 vCPUs (AMD EPYC).", "pydefect, finite-size charge corrections, 11 runs: 1 to 2 s each on 4 vCPUs (AMD EPYC), summing to 21 s.", "Our DFT code, DD-RSH-CAM single point of the perfect supercell for the step to the valence-band top (54 atoms, 1 k-point): 54 s on 16 vCPUs (Intel Xeon).", "Our DFT code, DD-RSH-CAM single point with band edges for the step to the valence-band top (2 atoms, 392 k-points): 16 s on 16 vCPUs (Intel Xeon).", "Its runs, timed or not, include those on the perfect crystal, and the semilocal search for the defect's structures."]}}